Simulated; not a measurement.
{"formula": "AgGaO2", "space_group": "R-3m", "property": "the elastic constants, and the bulk, shear and Young's moduli", "method": {"name": "small strains, starting from the crystal as relaxed in BEEF-vdW", "program": "VASP 6.6.1", "run_in": "BEEF-vdW", "as_run": ["VASP strained the relaxed crystal, in BEEF-vdW."], "in_general": "The cell is strained slightly along each independent direction, its atoms are relaxed, and the elastic constants are read from the stresses, in the ground state's own method and magnetic order. The moduli are Hill's means for a dense polycrystal at 0 K. They say how a perfect crystal gives at first, and nothing of when it yields or breaks. Our DFT code, VASP or ABINIT gives the forces and stresses, and our own scripts fit the constants to them. Outside our DFT code they also relax the atoms, and they correct VASP's stress for its cutoff."}, "notes": ["VASP strained the relaxed crystal, in BEEF-vdW."], "caution": "Some of these results are doubtful; see the notes after them.", "values": {"bulk_modulus_in_GPa": 127, "shear_modulus_in_GPa": 43, "Young's_modulus_in_GPa": 117}, "structure": {"cell": {"a": 3.055, "c": 18.94}, "sites": [["Ag", "3a", 0, 0, 0], ["Ga", "3b", 0, 0, 0.5], ["O", "6c", 0, 0, 0.1132]], "relaxed_in": "BEEF-vdW", "starting_structure": "a calculated one from the Open Quantum Materials Database"}, "notes_on_the_results": {"notes": ["Elastic constants in GPa (atoms relaxed under strains of about 1%, x along a and y in the plane of a and b): C₁₁ = 209, C₁₂ = 76.4, C₁₃ = 57.9, C₃₃ = 358, C₄₄ = 14.9, C₁₄ = 3.6.", "A polycrystal, by Hill's mean: bulk modulus 127 GPa, shear modulus 43.4 GPa, Young's modulus 117 GPa, Poisson's ratio 0.35. The crystal is so anisotropic that the mean is only a rough guide, since Reuss's and Voigt's bounds put the shear modulus between 28.6 and 58.2 GPa."]}, "run_times": {"this_calculation": ["The learned potential PET-OMat, finite-difference Hessian to precondition DFT's relaxation, 4 runs (4 atoms): 11 to 13 s each on 4 vCPUs (AMD EPYC), summing to 47 s.", "VASP, BEEF-vdW relaxation in a fixed cell for the elastic constants, 4 runs (4 atoms, 1,323 k-points, 3 steps): 2.9 to 4.4 min each on 16 vCPUs (AMD EPYC), summing to 13 min.", "Together these used 3.6 vCPU-hours."]}}